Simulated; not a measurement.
{"formula": "Ag2TiF6", "space_group": "P4_2/mnm", "property": "point defect", "of": {"defect": "interstitial H"}, "method": {"name": "r²SCAN supercell at one k-point, searched from several starting structures in PBEsol, corrected for its size, and set against HSE06's band edges", "program": "VASP 6.6.1, with our DFT code for the band edges and the permittivity, and pydefect 0.10.1 for the correction"}, "notes": ["Charges from +1 to −1 were calculated, in a supercell of 72 atoms whose images lie 10.4 Å apart. There, at one mean-value k-point, away from Γ, VASP relaxed 13 defect structures with PBEsol, and then, with r²SCAN, the best at each charge that the defect held. A relaxation stops, often at its first step in the second functional, once it is predicted to gain under 4 meV more in the first or 8 meV in the second, and that gain is counted. One that runs out of steps may have up to 50 meV left. The size correction (after Kumagai and Oba) uses a static permittivity of 7.8 to 8.9 by axis.", "Only its likeliest places were calculated, so a lower one may have been missed. Only the nearest neighbours are listed, so longer bonds may be left out.", "The remaining notes are on the crystal's structure and ground state.", "r²SCAN puts Cu's and Ag's filled d levels too high, so such a compound's gap is typically 1 to 2 eV too narrow, and can close."], "caution": "Some of these results are doubtful; see the notes after them.", "values": {"stable_charges": null, "transition_levels": null, "formation_energy_with_fermi_level_at_valence_band_top_eV": null, "formation_energy_with_fermi_level_in_mid_gap_eV": null}, "structure": {"cell": {"a": 5.188, "c": 10.321}, "sites": [["Ag", "4e", 0, 0, 0.3406], ["Ti", "2a", 0, 0, 0], ["F", "4f", 0.2548, 0.2548, 0], ["F", "8j", 0.3226, 0.3226, 0.3683]], "relaxed_in": "r²SCAN", "starting_structure": "a calculated one from the Alexandria database"}, "ground_state": {"method": "r²SCAN", "program": "our DFT code", "energy_above_hull_meV_per_atom": 11, "magnetic_order": "none"}, "notes_on_the_results": {"notes": ["The band edges are HSE06's, by our DFT code, 4.2 eV apart. Aligned by the mean electrostatic potential, HSE06's valence-band top lies 1.02 eV below r²SCAN's, and its conduction-band bottom 0.68 eV above r²SCAN's, whose gap is 2.52 eV with the supercell's settings. Unless it is said below, a deep level stays put while those edges move, so its depth changes by that edge's shift.", "The defect's levels aren't settled, since at a charge of −1 the whole cell rearranged. Started from the same rearrangement, the perfect supercell gains nothing that matters in PBEsol, so the rearrangement is the defect's own, and reaches too far for this cell.", "The study goes on without counting those runs of the defect, so none of the numbers below is settled. That leaves no calculated state at a charge of −1, though one there may be stable. It may lie far lower, so any formation energy below may be far too high, and any charge beyond those that were calculated is a guess. As the Fermi level rises through the gap, the defect's charge goes from +1 to 0. (+1/0) lies 2.60 eV above the valence-band top and 1.62 eV below the conduction-band bottom: its electron traps itself on a single Ti (one with 6 F neighbours). That comes from the closed shell's own orbital, counted from the band edge, which avoids the self-interaction that spreads such a carrier. This level moves with that edge, so HSE06's shift is no part of its depth. A missing state could only deepen the donor level.", "At a charge of +1, it has 2 F at 1.14 Å, and 2 F atoms have moved 0.7 Å towards it. At a charge of 0 the defect has the trapped electron. 88% of its orbital is on one Ti. The Ti's 6 bonds to F, of 1.83 to 2.09 Å, lengthen by between 0.03 and 0.10 Å.", "Formation energy, not settled: 0.83 eV with the Fermi level in mid-gap (−1.29 eV at the valence-band top and 1.31 eV at the conduction-band bottom), under the conditions of growth that favour the defect most, with a chemical potential, counted from the element at 0 K, of −0.71 eV for H, in equilibrium with H₂ gas at 1000 K and 1 bar. Steam and other gaseous compounds are counted only as solids at 0 K, so in a crystal that hydrogen reduces easily the true energy is higher. Where the energy is below zero, the defect would form until it had moved the Fermi level. From H₂ gas at 1000 K and 1 bar, whatever else that would form, H⁺ costs −1.29 eV with the Fermi level at the valence-band top.", "At a charge of 0 the defect can capture a hole from the valence-band top, which frees 2.60 eV. Its luminescence isn't settled, since its levels aren't, so these numbers are only for information. The atoms then move, by 3.7 amu^½ Å in mass-weighted distance, and give 0.84 eV to phonons, so the emission peaks at 1.75 eV. Of that relaxation, 0.37 eV is the correction for the cell's size, mostly for the ions' polarisation beyond it. The motion and its forces are only those within the cell. By the forces that set off that motion, the phonons' mean energy is 72 meV, and so the Huang–Rhys factor is 12. That makes the band 0.58 eV wide at half its height in the cold, and 0.62 eV at 300 K. The two states' parabolas cross 0.91 eV up, which is the classical barrier to capture without light. Any error in HSE06's gap passes into these energies.", "At a charge of −1 at least one starting structure didn't settle, or rearranged the whole cell, and is left out.", "These further numbers aren't settled. A state at a charge of −1 isn't counted, since the whole cell rearranged. If it is counted, then by r²SCAN's own states, at +1, 0 and −1, without the trapped one, (+1/−1) lies 1.81 eV below the conduction-band bottom.", "The remaining notes are on the crystal's structure and ground state.", "The crystal lies 11 meV per atom above another structure of this formula, one built by analogy with a form of Li₂HfF₆, in space group P-31m."], "on_the_method": {"known_error": "This sort of defect wasn't checked systematically, but donors' levels deeper than 0.1 eV were 0.4 eV from measured ones on average, and anion vacancies' 0.6 eV; formation energies were 0.5 eV off for Schottky and Frenkel pairs, nearly all in halides, and a like calculation of neutral oxygen vacancies was 0.8 eV off."}}, "run_times": {"this_property": ["Our DFT code, r²SCAN single point, 2 runs (18 atoms): 8 s (36 k-points) and 12 s (150 k-points) on 4 vCPUs (Intel Xeon).", "Our DFT code, HSE06 single point with band energies (18 atoms, 75 k-points, bands at 1 k-point): 80 s on 16 vCPUs (Intel Xeon).", "Our DFT code, r²SCAN single point with band energies (18 atoms, 64 k-points, bands at 4 k-points): 11 s on 4 vCPUs (Intel Xeon).", "Our DFT code, r²SCAN DFPT Γ-point phonons, permittivity and Born charges with their ground state (18 atoms, 64 k-points, further k-points of its own for the field's response): 52 s on 16 vCPUs (AMD EPYC).", "pydefect, finite-size charge corrections, 19 runs: 2 to 4 s each on 4 vCPUs (AMD EPYC), summing to 52 s.", "Its runs, timed or not, include those on the perfect crystal, and any on an element, but not those behind its hull of competing phases."]}}